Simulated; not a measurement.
{"formula": "YBiO3", "space_group": "R-3", "property": "band gap", "method": {"name": "HSE06, without phonons or spin–orbit coupling, but for the values that name the coupling", "program": "dft", "known_error": "In our tests on 56 compounds of Tl, Pb or Bi, HSE06 without spin–orbit coupling missed the measured gap by 0.5 eV on average, and was usually too wide."}, "notes": ["HSE06's band edges were sought on its k-mesh, at points where the ground state's bands lie at or near their edges, and where its own levels pointed to a narrower gap. So a place that symmetry doesn't fix is usually taken from those bands, and is only rough.", "The change that spin–orbit coupling makes to the gap is from HSE06 made self-consistent with it.", "In our tests on 16 gaps under 4 eV, HSE06 with the coupling was 0.2 eV narrower than measured on average, and it can be 1 eV narrower in an ionic crystal.", "Coordinates of k are in the reciprocal axes of the conventional cell."], "caution": "The crystal's structure or ground state is in some doubt; see the notes after the results.", "structure": {"cell": {"a": 6.026, "c": 14.748}, "sites": [["Y", "6c", 0, 0, 0.1389], ["Bi", "6c", 0, 0, 0.3572], ["O", "18f", 0.0424, 0.2902, 0.7465]], "relaxed_in": "r²SCAN", "starting_structure": "a calculated one from the Alexandria database"}, "values": {"band_gap_eV": 3.86, "gap_type": "indirect, but nearly direct", "valence_top_at": "near k = (0, 0, 1.14)", "conduction_bottom_at": "zone-boundary point k = (0, 0, 1.5)", "least_direct_gap_eV": 3.88, "least_direct_gap_at": "zone-boundary point k = (0, 0, 1.5)", "band_gap_with_spin_orbit_eV": 3.64, "least_direct_gap_with_spin_orbit_eV": 3.65}, "measured": ["Measured on YBiO3 (defective fluorite-type cubic, Fm-3m): smallest direct gap 3.6 eV (film, spectroscopic ellipsometry and optical transmission)."], "ground_state": {"method": "r²SCAN", "program": "dft", "energy_above_hull_meV_per_atom": 79, "band_gap_eV": 3.14, "band_gap_with_spin_orbit_eV": 2.91, "magnetic_order": "none"}, "notes_on_the_results": {"notes": ["At their nearest, the two edges' k-points lie 0.15 Å⁻¹ apart.", "The remaining notes are on the crystal's structure and ground state.", "Another structure of this formula, one built by analogy in space group C2/c, lies 28 meV per atom below the crystal."]}, "run_times": {"this_property": ["HSE06 single point with band energies, 2 runs (10 atoms, 3×3×3 k-mesh): 8 s (bands at 3 k-points) and 9 s (bands at 4 k-points) on 16 vCPUs (AMD EPYC).", "HSE06+SOC single point with band energies (10 atoms, 3×3×3 k-mesh, bands at 3 k-points): 63 s on 16 vCPUs (AMD EPYC).", "Together these used 21 vCPU-minutes."]}}